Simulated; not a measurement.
{"formula": "AgBiMoO5", "space_group": "C2/c", "property": "refractive index and optical absorption", "method": {"name": "r²SCAN by independent particles, moved to HSE06's gap, without excitons, local fields, phonons or spin–orbit coupling", "program": "dft", "known_error": "In our tests on 54 crystals with direct gaps over 1.2 eV, it missed the refractive index measured below the gap by 3% on average, while Abbe numbers were about a quarter too high, and absorption near the edge was often only half the measured."}, "notes": ["If p, d or f levels of Bi form a band edge, spin–orbit coupling mixes them, which can brighten a weak or forbidden transition, though not one that parity forbids, and can shrink the spread between polarisations.", "The onsets share the error of HSE06's gap. In our tests on nine compounds of Cu with an early transition metal, HSE06 was usually too wide, by 0.3 eV on average, and in two such oxides of Ag it was within 0.25.", "The remaining notes are on the crystal's structure and ground state.", "r²SCAN puts Cu's and Ag's filled d levels too high, so such a compound's gap is typically 0.8 to 1.5 eV too narrow, and can close."], "caution": "Some of these results are doubtful; see the notes after them.", "values": {"refractive_index_at_long_wavelengths": 2.19, "electronic_permittivity": 4.81, "refractive_index_at_589_nm": 2.22, "refractive_index_at_589_nm_by_polarisation": {"at 3° from a": 2.16, "nearly perpendicular to the ab plane": 2.3, "along b": 2.26}, "birefringence_at_long_wavelengths": 0.318, "birefringence_at_589_nm": 0.145, "abbe_number": null, "onset_of_direct_absorption_at_1_per_μm_eV": 1.65, "onset_above_band_gap_eV": 0.12, "onset_of_direct_absorption_at_10_per_μm_eV": 3.33, "direct_absorption_at_589_nm_per_μm": 6.2, "efficiency_of_an_ideal_solar_cell_0.5_μm_thick_by_direct_absorption_percent": 26.5}, "structure": {"cell": {"a": 8.715, "b": 9.2, "c": 8.541, "beta": 118.55}, "sites": [["Ag", "4e", 0, 0.3027, 0.25], ["Bi", "4a", 0, 0, 0], ["Mo", "4e", 0, 0.6359, 0.25], ["O", "4e", 0, 0.0729, 0.25], ["O", "8f", 0.013, 0.2515, 0.5897], ["O", "8f", 0.187, 0.4785, 0.8541]], "relaxed_in": "r²SCAN", "starting_structure": "a calculated one from the Alexandria database"}, "ground_state": {"method": "r²SCAN", "program": "dft", "energy_above_hull_meV_per_atom": 148, "magnetic_order": "none"}, "notes_on_the_results": {"notes": ["Every transition is moved up by 0.62 eV, which makes the least direct gap 1.59 eV, as in HSE06. The band gap in HSE06 is 1.53 eV, and without phonons nothing is absorbed between the two.", "The transition across r²SCAN's least direct gap, at Γ, is weak: its Kane energy 2|p|²/m is 0.26 eV, as a mean over polarisations. The first transition at that point whose mean Kane energy is 1 eV or more lies 2.88 eV higher.", "Some polarisation reaches 1 per μm at 1.60 eV, and at 1.91 eV all of them do, a spread of 0.31 eV. The first polarisation lies at 29° from c and the last along b, 90° apart.", "Up to 9 eV, the mean ε₂, smoothed by 0.1 eV, has 5 peaks, of which the lowest in energy and the most prominent are 1.6 at 2.0 eV, 4.6 at 5.1 eV, 6.0 at 6.0 eV and 5.0 at 8.3 eV.", "Light of 589 nm lies above the direct gap, so the index there is the real part of a complex one, which we haven't tested and which can change fast with the wavelength. The mean index doesn't rise from 656 nm to 486, where it is 2.55 and 2.21, so it has no Abbe number.", "Sunlight (AM1.5G) offers 27.9 mA/cm² above the band gap of 1.53 eV, of which a film 500 nm thick on a mirror, with no reflection at its front, absorbs 23.4 by direct transitions. With only the radiative loss of a perfect absorber with that gap, a film's efficiency would be 26.5%.", "Spin–orbit coupling, which is left out, narrows the least direct gap by 0.15 eV, and may move the onsets by as much. The absorption at 589 nm could then be much stronger."]}, "run_times": {"this_property": ["HSE06 single point with band energies (16 atoms, 54 k-points, bands at 5 k-points): 32 s on 16 vCPUs (AMD EPYC).", "r²SCAN single point with independent-particle optics (16 atoms, 128 k-points, 64-point k-mesh for the optics, 147 bands, k·p interpolation between the k-points): 19 s on 16 vCPUs (AMD EPYC).", "r²SCAN single point with independent-particle optics (16 atoms, 128 k-points, 1 k-point for the optics, 33 empty bands): 18 s on 16 vCPUs (AMD EPYC).", "Together these used 18 vCPU-minutes."]}}